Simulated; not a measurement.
{"formula": "Bi2O2(SeO3)", "space_group": "Aem2", "property": "point defect", "of": {"defect": "Pb on Bi's site", "site": ["Bi", "4c", 0.379, 0.25, 0.4682]}, "method": {"name": "DD-RSH-CAM supercell at one k-point, with the atoms held where r²SCAN+rVV10 left them after a search in PBEsol, and corrected for its size", "program": "VASP 6.6.1, with our DFT code for the band gap and the permittivities, and pydefect 0.10.1 for the correction", "known_error": "Four deep acceptors' levels were 0.4 to 1.2 eV deeper than measured."}, "notes": ["VASP then ran DD-RSH-CAM on four of the defect's structures and on the perfect cell, with the atoms held. Those are the states that were stable in r²SCAN or might become so, and the hybrid hasn't tested any other charge. The valence-band top is the perfect cell's highest level, moved by r²SCAN's step from its k-point to the true top, and the gap of 4.9 eV is DD-RSH-CAM's by our DFT code. These values leave out spin–orbit coupling, which narrows the ground state's gap by 0.34 eV. DD-RSH-CAM's share of exact exchange falls from 100% at short range to 21% at long range, which is the inverse of the crystal's electronic permittivity, and is half way between at 0.4 Å.", "Spin–orbit coupling is left out, and could move a level in the 6p shell of Pb by half an eV or more, though hardly one in its 6s shell.", "Only the nearest neighbours are listed, so longer bonds may be left out.", "In our tests on nine oxides of Zn, Cd or main-group metals, DD-RSH-CAM's gap was always wider than the measured one, by 0.7 eV on average. So this gap may be too wide, and levels may lie nearer one edge or both than is given.", "The remaining notes are on the crystal's structure and ground state.", "Without spin–orbit coupling, a wide gap in r²SCAN+rVV10 of an oxide of Bi is typically within about 10% of the measured edge of absorption.", "With spin–orbit coupling a gap in r²SCAN+rVV10 is usually too narrow, so it needn't be nearer the real one than the gap without."], "caution": "Some of these results are doubtful; see the notes after them.", "structure": {"cell": {"a": 11.324, "b": 16.244, "c": 5.475}, "sites": [["Bi", "4c", 0.1193, 0.25, 0], ["Bi", "4c", 0.379, 0.25, 0.4682], ["Bi", "8d", 0.1113, 0.0851, 0.4653], ["Se", "8d", 0.3599, 0.0852, 0.9533], ["O", "4a", 0, 0, 0.2499], ["O", "4c", 0.2045, 0.25, 0.3635], ["O", "8d", 0.0109, 0.1625, 0.1958], ["O", "8d", 0.2301, 0.0548, 0.0796], ["O", "8d", 0.3029, 0.1565, 0.7525], ["O", "8d", 0.4221, 0.1452, 0.1732]], "relaxed_in": "r²SCAN+rVV10", "starting_structure": "a measured one from the Crystallography Open Database"}, "values": {"host_band_gap_eV": 4.88, "stable_charges": null, "transition_levels": [{"charges": "+1/-1", "above_valence_band_eV": null, "below_conduction_band_eV": null}]}, "ground_state": {"method": "r²SCAN+rVV10", "program": "our DFT code", "energy_above_hull_meV_per_atom": 0, "magnetic_order": "none"}, "notes_on_the_results": {"notes": ["Charges from +1 to −1 were calculated, in a supercell of 96 atoms whose images lie 11.3 Å apart. There, at one mean-value k-point, away from Γ, VASP relaxed nine defect structures with PBEsol, and then, with r²SCAN+rVV10, the best at each charge that the defect held. A relaxation stops, often at its first step in the second functional, once it is predicted to gain under 4 meV more in the first or 8 meV in the second, and that gain is counted. One that runs out of steps may have up to 50 meV left. The size correction (after Kumagai and Oba) uses a static permittivity taken as 14 to 117 by axis. In our DFT code's perturbation theory with r²SCAN a polar vibration is too near zero in frequency to fix the permittivity, and that vibration is taken as real and very soft. Of three sites it is on the one that is lowest at a charge of −1, by 0.18 and 0.18 eV in PBEsol. Its other charges were started only there, and on another site its levels may differ.", "The study in r²SCAN has these doubts. At a charge of +1, but for the move of the valence-band top to HSE06's, holes are bound hardly more deeply than in the perfect crystal, if at all, and may lie on the host. So that charge isn't counted. Whether a charge more positive than −1 is stable isn't known, since that turns on an energy that this method can't give. The hybrid ran only on its structures, so a level beside a charge of +1 isn't settled here either.", "As the Fermi level rises through the gap, the defect's charge seems to go from +1 to −1. (+1/−1) isn't settled, and came out 1.35 eV above the valence-band top and 3.52 eV below the conduction-band bottom. It takes more than one electron at once, but there the charge 0 lies 0.09 eV higher, so near that a negative U isn't shown.", "Counting from the valence-band top, the study from r²SCAN+rVV10's energies, in HSE06's gap of 4.1 eV, has (+1/−1) at 0.85 eV. That puts (+1/−1) 3.21 eV below HSE06's conduction-band bottom. Not all of that study's levels are settled.", "At a charge of −1, it has 5 O at 2.20 to 2.54 Å, where Bi had 5 O at 2.06 to 2.40 Å. At a charge of +1, it has 7 O at 2.08 to 2.48 Å, where Bi had 5 O at 2.06 to 2.40 Å.", "The remaining notes are on the crystal's structure and ground state.", "The ground state's band edges weren't searched for again with spin–orbit coupling, so its gap with that may be too wide."]}, "run_times": {"this_property": ["Our DFT code, r²SCAN DFPT permittivity and Born charges with their ground state (32 atoms, 24 k-points, further k-points of its own for the field's response): 42 s on 16 vCPUs (AMD EPYC).", "Our DFT code, RPA@r²SCAN dielectric matrix at one q-point with its ground state (32 atoms, 3 k-points, 2,101 empty bands, 100 eV screening cutoff): 2.7 min on 16 vCPUs (AMD EPYC).", "Our DFT code, DD-RSH-CAM single point (32 atoms, 12 k-points): 2.5 min on 16 vCPUs (AMD EPYC).", "Our DFT code, DD-RSH-CAM's screened stand-in single point with band energies (32 atoms, 12 k-points, bands at 3 k-points): 3.6 min on 16 vCPUs (AMD EPYC).", "Our DFT code, r²SCAN single point, 2 runs (32 atoms): 33 s (24 k-points) and 1.7 min (96 k-points) on 4 vCPUs (Intel Xeon 6975P-C).", "Our DFT code, r²SCAN single point with band energies, 4 runs (32 atoms): from 38 s (24 k-points, bands at 15 k-points) to 1.9 min (24 k-points, bands at 50 k-points) on 4 vCPUs, summing to 4.9 min.", "Our DFT code, HSE06 single point with band energies (32 atoms, 12 k-points, bands at 3 k-points): 2.4 min on 16 vCPUs (AMD EPYC).", "Our DFT code, r²SCAN DFPT Γ-point phonons, permittivity and Born charges with their ground state (32 atoms, 24 k-points, further k-points of its own for the field's response): 2.2 min on 16 vCPUs (AMD EPYC).", "Our DFT code, r²SCAN DFPT Γ-point phonons with their ground state (32 atoms, 80 k-points): 7.8 min on 16 vCPUs (Intel Xeon).", "pydefect, finite-size charge corrections, 18 runs: 2 to 5 s each on 4 vCPUs, summing to 46 s.", "Its runs, timed or not, include those on the perfect crystal, and the semilocal search for the defect's structures."]}}